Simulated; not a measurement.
{"stack_from_the_bottom_up": "Ir(111) | 4 atomic planes of Ti(0001) | Ir(111)", "subject": "The electrical resistance and the adhesion of a thin crystalline layer between two conductors, as at the floor of a via in a chip's wiring.", "series": ["Conductors on both sides of 4 atomic planes of Ti(0001) (what changes is the conductor, and with it the match of the lattices)", "Films of Ti(0001) between two crystals of Ir(111) (what changes is the film's thickness)", "Liners between two crystals of Ir(111) (what changes is the liner, which is one sheet, a film of about 1 nm, or a few such films)"], "method": {"structure": "Plane-wave PAW r²SCAN in our DFT code, at 0 K, with a smooth cutoff centred on 570 eV and no spin–orbit coupling. The slab has 212 atoms and 101 Å², with vacuum beyond it and a dipole correction. Its crystals share one plane lattice, at which each bulk was relaxed along the normal. Each lead's outer planes keep that bulk's spacing, and the upper ones move as one block. The rest was relaxed with 8 k-points in the plane and 0.2 eV of Gaussian smearing, without spin.", "search": "The learned potentials PET-MAD-XS and PET-MAD proposed forms, in 360 relaxations and short anneals. Those varied each crystal's translation and twin, and the number of each lead's atoms at its face (by whole formula units), which come from or go to its bulk. 2 of 2 independent searches ended within 0.01 J/m² of PET-MAD's lowest. r²SCAN relaxed 5 forms, and the lowest that kept both leads' crystals whole is given, whose start PET-MAD had put 0.07 J/m² over its own. The faces, their terminations and orientation, and the repeat were chosen, and not searched. The interfaces were kept sharp, so mixing and reaction weren't tried.", "resistance": "Landauer transmission at zero bias between two semi-infinite perfect crystals, from plane-wave PAW DFT in our DFT code, in r²SCAN, PBEsol, LAK (the meta-GGA of Lebeda, Aschebrock and Kümmel) and PBEsol+SOC (with spin–orbit coupling), all on one structure. The junction's potential comes from a slab of 372 atoms, with about 15 Å or more of each crystal, k-points that span 38 Å or more, a Gaussian smearing of 0.1 eV and no search for lower electronic states. Each crystal's potential comes from a bulk run of its own. The plane waves fade out smoothly around 570 eV in r²SCAN, 330 eV in PBEsol, 570 eV in LAK and 330 eV in PBEsol+SOC. The conductance per area, G, is averaged over the electrons' energies at 300 K, with the atoms at rest, and is summed over 52 inequivalent k-points in r²SCAN, on a fixed mesh of 10×10. With G₁ and G₂ the perfect crystals' ballistic conductances, the specific resistance is 1/G − (1/G₁ + 1/G₂)/2, a formula that takes the arriving electrons' directions to be randomised. 1 fΩ m² is 10⁻¹⁵ Ω m².", "adhesion": "The work of adhesion parts two materials. A bare lead is left with a perfect, pure face, for which any atoms come from or go to its bulk, and a film stays on its other side. The stack has the same layers from both ends, so only its upper side was parted. Each half keeps the stack's plane lattice, and was shaken and relaxed by r²SCAN, with no search for reconstructions. The energies are single points with 16 k-points and 0.15 eV of smearing, extrapolated to none, each with a search for lower electronic states, which tries other magnetic orders in r²SCAN only. PBEsol and RPBE use r²SCAN's structures, scaled evenly to their own mean volume of the two leads."}, "checks_and_errors": {"resistance": "This method missed its lab check. On sharp joins of 27 pairs of elemental metals, the main method differed from the resistances measured in cold, mostly sputtered multilayers by a factor of 1.8 on average, with 16 too high, and several off by over threefold. A magnet counted by a quarter of the sum of its two spins' resistances. Without the 4 pairs that mix most in those samples the mean factor was 1.6. Where two pairs' measurements differ by over 75%, it ordered them rightly 83% of the time. Through a layer of h-BN it was many orders of magnitude under the one measurement, whose transferred sheet may not have been in clean contact. We found no usable measurement for a conducting liner, a residue or a compound's join. As a second code, SIESTA with TBtrans repeated 88 of our smaller junctions in PBEsol, on the same structures and by the same formula. Of those, 53 had a liner or residue, and 81 were drawn at random. It gave no result on 2 more. It hadn't finished 2 more. Our DFT code's whole resistance differed from SIESTA's by a median 1.9%, and by at most 17%.", "adhesion": "Works of adhesion missed our lab check, on 12 similar pairs, nearly all with Cu. Clean cells at 0 K differed from the measurements, most of which were made hot, by 99% of their size on average (10 too high).", "our_tests_of_these_stacks": "In 12 stacks, longer leads with refined k-points moved the resistance by under 4%, but by 9% through graphene. In eight, denser k-points moved the work by under 1%. Relaxing 4 Å more of each lead moved the work by up to 3%, and the resistance by up to 4% in six joins and by 5, 9 and 21% through three crystalline films. In 11 such stacks drawn at random, a search of twice the effort from another seed found a form over 0.01 J/m² lower once, by 0.08 J/m². The match matters more: Mo(001) | TiN(001) | Mo(001) had about three times the resistance and twice the adhesion with Mo[100] along TiN[110], atom for atom, as with their cube axes aligned, at 8:9 cells.", "limits": "The film has no vacancies or grain boundaries, and its atoms are at rest, so it lacks a real film's own resistivity, and its resistance needn't rise with its thickness. A real liner is often amorphous, off its formula or oxidised. A small repeat has no widely spaced misfit dislocations, and fixes the crystals' orientation and strain."}, "layers_in_r²SCAN": {"lower Ir": {"crystal": "fcc", "surface_cells": 16, "principal_strains_in_the_plane_percent": [-0.9, -0.9], "strain_along_the_normal_percent": 0.5}, "Ti": {"crystal": "hcp", "surface_cells": 13, "principal_strains_in_the_plane_percent": [1.8, 1.8], "height_from_its_lowest_atom_to_its_highest_A": 6.94, "mean_and_largest_distance_of_an_atom_from_its_crystal's_site_A": [0.1, 0.23], "least_angle_between_its_closest_rows_and_those_of_the_crystal_below_deg": 14}, "upper Ir": {"crystal": "fcc", "surface_cells": 16, "principal_strains_in_the_plane_percent": [-0.9, -0.9], "strain_along_the_normal_percent": 0.5, "least_angle_between_its_closest_rows_and_those_of_the_crystal_below_deg": 14, "orientation": "the lower lead's, turned by 180° about the normal"}, "atoms_added_to_the_lower_and_the_upper_lead's_perfect_face": [0, 0]}, "resistance": {"by_method": {"r²SCAN": {"specific_resistance_fOhm_m2": 2.48, "conductance_per_fOhm_m2": 0.3322, "perfect_crystal's_ballistic_conductance_per_fOhm_m2": 1.9, "percent_of_channels_reflected": 82.5, "change_in_the_resistance_on_every_other_k_point_percent": -2.4}, "PBEsol": {"specific_resistance_fOhm_m2": 2.22, "conductance_per_fOhm_m2": 0.3649, "perfect_crystal's_ballistic_conductance_per_fOhm_m2": 1.92, "percent_of_channels_reflected": 81.0, "change_in_the_resistance_on_every_other_k_point_percent": -2.1}, "LAK": {"specific_resistance_fOhm_m2": 2.78, "conductance_per_fOhm_m2": 0.3014, "perfect_crystal's_ballistic_conductance_per_fOhm_m2": 1.87, "percent_of_channels_reflected": 83.9, "change_in_the_resistance_on_every_other_k_point_percent": -2.2}, "PBEsol+SOC": {"specific_resistance_fOhm_m2": 2.28, "conductance_per_fOhm_m2": 0.3541, "perfect_crystal's_ballistic_conductance_per_fOhm_m2": 1.85, "percent_of_channels_reflected": 80.9, "change_in_the_resistance_on_every_other_k_point_percent": -2.1}}, "range_across_methods_as_percent_of_their_mean": 23.1, "what_it_adds_to_a_via_of_10_by_10_nm_in_r²SCAN_ohm": 24.8}, "adhesion": {"Ti | upper Ir": {"work_of_adhesion_J_m2": {"r²SCAN": 5.61, "PBEsol": 5.81, "RPBE": 4.84}, "work_functions_of_the_parted_faces_in_r²SCAN_eV": {"lower half": 3.97, "upper half": 5.58}}}, "with_copper_for_comparison": {"Cu(111) | 4 atomic planes of Ti(0001) | Cu(111)": {"specific_resistance_fOhm_m2": {"r²SCAN": 4.98, "PBEsol": 4.11, "LAK": 5.56}, "work_of_adhesion_J_m2": {"r²SCAN": 3.36, "PBEsol": 3.64, "RPBE": 2.73}}}, "bonds_and_charges_in_r²SCAN": {"lower Ir | Ti": {"spacing_of_the_two_first_layers_A": 2.17, "their_ranges_of_heights_A": [0.15, 0.07], "pairs_of_the_two_materials": {"Ir-Ti": {"shortest_A": 2.38, "within_3.43_A": {"per_nm2": 47.7, "mean_A": 2.83}}}, "atoms_at_the_interface": {"lower Ir": {"Ir": {"atoms": 16}}, "Ti": {"Ti": {"atoms": 13}}}}, "Ti | upper Ir": {"spacing_of_the_two_first_layers_A": 2.17, "their_ranges_of_heights_A": [0.06, 0.21], "pairs_of_the_two_materials": {"Ti-Ir": {"shortest_A": 2.38, "within_3.43_A": {"per_nm2": 47.7, "mean_A": 2.84}}}, "atoms_at_the_interface": {"Ti": {"Ti": {"atoms": 13}}, "upper Ir": {"Ir": {"atoms": 16}}}}, "the leads' deeper relaxed planes": {"lower Ir": {"Ir": {"atoms": 32}}, "upper Ir": {"Ir": {"atoms": 32}}}}, "notes": ["r²SCAN found moments of up to 1.4 μB in the lower half, counting the slab's far faces.", "PBEsol found moments of up to 0.6 μB in the lower half, counting the slab's far faces.", "RPBE found moments of up to 1.1 μB in the lower half, counting the slab's far faces."], "structure": {"about": "The relaxed slab. Its first 32 atoms and its next 32 are perfect crystal, which the lower and the upper lead continue.", "cell_A": [[10.7785, 0.0, 0.0], [-5.3892, 9.3344, 0.0], [0.0, 0.0, 43.0]], "atoms_A": [["Ir", 5.389, 3.111, 8.73], ["Ir", 4.042, 5.445, 8.73], ["Ir", 2.695, 7.779, 8.73], ["Ir", 6.737, 0.778, 8.73], ["Ir", 8.084, 3.111, 8.73], ["Ir", 6.737, 5.445, 8.73], ["Ir", 5.389, 7.779, 8.73], ["Ir", 9.431, 0.778, 8.73], ["Ir", 0.0, 3.111, 8.73], ["Ir", -1.347, 5.445, 8.73], ["Ir", -2.695, 7.779, 8.73], ["Ir", 1.347, 0.778, 8.73], ["Ir", 2.695, 3.111, 8.73], ["Ir", 1.347, 5.445, 8.73], ["Ir", 0.0, 7.779, 8.73], ["Ir", 4.042, 0.778, 8.73], ["Ir", 4.042, 3.889, 6.5], ["Ir", 2.695, 6.223, 6.5], ["Ir", 1.347, 8.557, 6.5], ["Ir", 5.389, 1.556, 6.5], ["Ir", 6.737, 3.889, 6.5], ["Ir", 5.389, 6.223, 6.5], ["Ir", 4.042, 8.557, 6.5], ["Ir", 8.084, 1.556, 6.5], ["Ir", -1.347, 3.889, 6.5], ["Ir", -2.695, 6.223, 6.5], ["Ir", -4.042, 8.557, 6.5], ["Ir", 0.0, 1.556, 6.5], ["Ir", 1.347, 3.889, 6.5], ["Ir", 0.0, 6.223, 6.5], ["Ir", -1.347, 8.557, 6.5], ["Ir", 2.695, 1.556, 6.5], ["Ir", 2.596, 1.171, 33.391], ["Ir", -1.446, 8.172, 33.391], ["Ir", -0.099, 5.838, 33.391], ["Ir", 1.249, 3.505, 33.391], ["Ir", -0.099, 1.171, 33.391], ["Ir", -4.141, 8.172, 33.391], ["Ir", -2.793, 5.838, 33.391], ["Ir", -1.446, 3.505, 33.391], ["Ir", 7.985, 1.171, 33.391], ["Ir", 3.943, 8.172, 33.391], ["Ir", 5.291, 5.838, 33.391], ["Ir", 6.638, 3.505, 33.391], ["Ir", 5.291, 1.171, 33.391], ["Ir", 1.249, 8.172, 33.391], ["Ir", 2.596, 5.838, 33.391], ["Ir", 3.943, 3.505, 33.391], ["Ir", 1.249, 1.949, 35.622], ["Ir", -2.793, 8.95, 35.622], ["Ir", -1.446, 6.616, 35.622], ["Ir", -0.099, 4.283, 35.622], ["Ir", 9.332, 1.949, 35.622], ["Ir", 5.291, 8.95, 35.622], ["Ir", 6.638, 6.616, 35.622], ["Ir", 7.985, 4.283, 35.622], ["Ir", 6.638, 1.949, 35.622], ["Ir", 2.596, 8.95, 35.622], ["Ir", 3.943, 6.616, 35.622], ["Ir", 5.291, 4.283, 35.622], ["Ir", 3.943, 1.949, 35.622], ["Ir", -0.099, 8.95, 35.622], ["Ir", 1.249, 6.616, 35.622], ["Ir", 2.596, 4.283, 35.622], ["Ir", 9.428, 0.781, 15.504], ["Ir", 8.117, 3.176, 15.48], ["Ir", 6.701, 5.515, 15.448], ["Ir", 5.305, 7.749, 15.473], ["Ir", 1.374, 0.714, 15.48], ["Ir", 0.061, 3.061, 15.482], ["Ir", -1.361, 5.476, 15.487], ["Ir", -2.667, 7.777, 15.481], ["Ir", 4.118, 0.769, 15.444], ["Ir", 2.753, 3.054, 15.366], ["Ir", 1.305, 5.384, 15.453], ["Ir", -0.019, 7.756, 15.486], ["Ir", 6.75, 0.86, 15.48], ["Ir", 5.406, 3.187, 15.35], ["Ir", 3.965, 5.418, 15.353], ["Ir", 2.622, 7.778, 15.481], ["Ir", 8.098, 1.565, 13.168], ["Ir", 6.759, 3.915, 13.148], ["Ir", 5.354, 6.233, 13.149], ["Ir", 4.024, 8.565, 13.167], ["Ir", -0.001, 1.538, 13.169], ["Ir", -1.335, 3.879, 13.173], ["Ir", -2.705, 6.237, 13.178], ["Ir", -4.061, 8.549, 13.171], ["Ir", 2.702, 1.522, 13.15], ["Ir", 1.352, 3.854, 13.154], ["Ir", -0.01, 6.209, 13.179], ["Ir", -1.333, 8.557, 13.177], ["Ir", 5.414, 1.578, 13.151], ["Ir", 4.039, 3.887, 13.12], ["Ir", 2.658, 6.229, 13.15], ["Ir", 1.349, 8.573, 13.173], ["Ir", 6.747, 2.344, 10.934], ["Ir", 5.39, 4.673, 10.929], ["Ir", 4.027, 7.006, 10.936], ["Ir", 8.079, 0.005, 10.938], ["Ir", -1.342, 2.335, 10.939], ["Ir", -2.686, 4.675, 10.938], ["Ir", -4.047, 6.999, 10.936], ["Ir", -0.002, -0.005, 10.939], ["Ir", 1.35, 2.32, 10.936], ["Ir", 0.003, 4.665, 10.938], ["Ir", -1.348, 7.0, 10.941], ["Ir", -2.693, 9.323, 10.938], ["Ir", 4.045, 2.329, 10.93], ["Ir", 2.689, 4.666, 10.93], ["Ir", 1.335, 7.005, 10.939], ["Ir", 5.389, 0.004, 10.936], ["Ti", 1.662, 6.411, 17.629], ["Ti", -1.362, 7.015, 17.667], ["Ti", -4.174, 7.796, 17.593], ["Ti", 3.736, 8.482, 17.616], ["Ti", 0.706, 9.074, 17.606], ["Ti", 3.044, 0.631, 17.614], ["Ti", 0.228, 1.375, 17.619], ["Ti", 8.133, 1.877, 17.621], ["Ti", 5.188, 2.502, 17.623], ["Ti", 2.237, 3.62, 17.626], ["Ti", -0.607, 4.198, 17.606], ["Ti", 7.379, 4.696, 17.626], ["Ti", 4.674, 5.627, 17.619], ["Ti", 3.244, 6.765, 19.879], ["Ti", 0.313, 7.483, 19.933], ["Ti", -2.596, 8.254, 19.917], ["Ti", 5.313, 8.958, 19.861], ["Ti", 7.753, 0.273, 19.872], ["Ti", 4.853, 0.987, 19.922], ["Ti", 1.959, 1.813, 19.882], ["Ti", -0.979, 2.494, 19.868], ["Ti", 6.891, 3.164, 19.895], ["Ti", 4.043, 3.917, 19.86], ["Ti", 1.085, 4.663, 19.921], ["Ti", -1.804, 5.333, 19.932], ["Ti", 6.166, 6.097, 19.911], ["Ti", 1.563, 6.365, 22.241], ["Ti", -1.402, 7.008, 22.246], ["Ti", -4.269, 7.724, 22.207], ["Ti", 3.617, 8.483, 22.194], ["Ti", 0.679, 9.217, 22.235], ["Ti", 3.145, 0.537, 22.209], ["Ti", 0.325, 1.286, 22.194], ["Ti", 8.222, 1.971, 22.198], ["Ti", 5.262, 2.72, 22.238], ["Ti", 2.425, 3.46, 22.219], ["Ti", -0.487, 4.127, 22.24], ["Ti", 7.338, 4.815, 22.233], ["Ti", 4.452, 5.642, 22.194], ["Ti", 3.241, 6.874, 24.519], ["Ti", 0.184, 7.499, 24.469], ["Ti", -2.679, 8.206, 24.528], ["Ti", 5.283, 8.947, 24.495], ["Ti", 7.673, 0.207, 24.495], ["Ti", 4.637, 1.049, 24.496], ["Ti", 1.905, 1.909, 24.494], ["Ti", -0.89, 2.411, 24.517], ["Ti", 7.04, 2.995, 24.49], ["Ti", 4.138, 4.114, 24.489], ["Ti", 1.186, 4.746, 24.468], ["Ti", -1.704, 5.248, 24.468], ["Ti", 6.26, 6.039, 24.502], ["Ir", 1.28, 8.166, 26.637], ["Ir", 2.556, 5.777, 26.651], ["Ir", 3.917, 3.444, 26.767], ["Ir", 5.357, 1.18, 26.764], ["Ir", -1.376, 8.171, 26.655], ["Ir", -0.102, 5.839, 26.559], ["Ir", 1.228, 3.477, 26.639], ["Ir", 2.647, 1.106, 26.668], ["Ir", -4.167, 8.145, 26.649], ["Ir", -2.808, 5.874, 26.638], ["Ir", -1.482, 3.568, 26.649], ["Ir", -0.067, 1.166, 26.642], ["Ir", 3.926, 8.205, 26.644], ["Ir", 5.203, 5.825, 26.673], ["Ir", 6.596, 3.562, 26.766], ["Ir", 8.012, 1.252, 26.668], ["Ir", -0.075, 8.946, 28.961], ["Ir", 1.252, 6.613, 28.936], ["Ir", 2.577, 4.262, 28.96], ["Ir", 3.949, 1.915, 28.991], ["Ir", -2.802, 8.928, 28.964], ["Ir", -1.448, 6.624, 28.937], ["Ir", -0.107, 4.278, 28.936], ["Ir", 1.258, 1.921, 28.954], ["Ir", 5.287, 8.95, 28.969], ["Ir", 6.606, 6.619, 28.955], ["Ir", 7.975, 4.307, 28.961], ["Ir", 9.352, 1.954, 28.964], ["Ir", 2.61, 8.974, 28.954], ["Ir", 3.924, 6.632, 28.965], ["Ir", 5.256, 4.291, 28.991], ["Ir", 6.661, 1.973, 28.99], ["Ir", 3.946, 0.38, 31.19], ["Ir", -0.097, 7.391, 31.18], ["Ir", 1.243, 5.059, 31.179], ["Ir", 2.596, 2.72, 31.19], ["Ir", 1.251, 0.388, 31.184], ["Ir", -2.793, 7.386, 31.18], ["Ir", -1.446, 5.065, 31.179], ["Ir", -0.093, 2.732, 31.18], ["Ir", 9.335, 0.4, 31.185], ["Ir", 5.283, 7.395, 31.184], ["Ir", 6.63, 5.064, 31.19], ["Ir", 7.994, 2.738, 31.19], ["Ir", 6.642, 0.399, 31.191], ["Ir", 2.587, 7.398, 31.181], ["Ir", 3.928, 5.065, 31.19], ["Ir", 5.29, 2.727, 31.195]]}, "run_times": ["r²SCAN relaxation of a bulk crystal, in our DFT code, 2 runs (1 to 2 atoms): 6 to 11 s each on 8 vCPUs (AMD EPYC).", "r²SCAN relaxation of the bulk crystals on their common plane lattice, in our DFT code (1 atoms): 41 s on 8 vCPUs (AMD EPYC).", "search for the stack's forms with the learned potentials PET-MAD-XS and PET-MAD, 2 runs (212 atoms): 872 to 1,058 s each on 16 vCPUs (AMD EPYC).", "r²SCAN relaxation of the stack, in our DFT code, 5 runs (209 to 212 atoms): 64 to 170 s each on one H200.", "r²SCAN single point of a strained bulk crystal, in our DFT code (1 atoms): 39 s on 8 vCPUs (AMD EPYC).", "r²SCAN single point, in our DFT code, 4 runs (80 to 212 atoms): 175 to 323 s each on one H200.", "r²SCAN relaxation of one of the parted halves, in our DFT code, 3 runs (80 to 132 atoms): 12 to 47 s each on one H200.", "PBEsol relaxation of a bulk crystal, in our DFT code (1 atoms): 5 s on 8 vCPUs (AMD EPYC).", "PBEsol single point, in our DFT code, 3 runs (80 to 212 atoms): 30 to 81 s each on one H200.", "RPBE relaxation of a bulk crystal, in our DFT code (1 atoms): 5 s on 8 vCPUs (AMD EPYC).", "RPBE single point, in our DFT code, 3 runs (80 to 212 atoms): 36 to 87 s each on one H200.", "r²SCAN transmission in our DFT code (372 atoms): 274 s on one H200.", "PBEsol transmission in our DFT code (372 atoms): 167 s on one H200.", "LAK transmission in our DFT code (372 atoms): 271 s on one H200.", "PBEsol+SOC transmission in our DFT code (372 atoms): 985 s on one H200."]}